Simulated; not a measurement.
{"formula": "KYO2", "space_group": "R-3m", "property": "phonon spectrum", "method": {"name": "harmonic phonons by finite displacements in r²SCAN", "program": "Our DFT code for the forces and phonopy 4.13 for the interpolation, with our own scripts for the force constants and sums", "known_error": "In our tests of r²SCAN on insulators without moments, the highest optical frequency at Γ, without any longitudinal shift, was typically 1.3% from the measured one (91 crystals) and the entropy at 298 K 1.2% (62), with nine in ten within about 6 and 4%, but one soft polar mode was 30% too low."}, "notes": ["The force constants are from frozen waves at 8 distinct wavevectors, on a superlattice that is at least 13 Å across.", "The LO–TO splitting is from Born charges and ε∞ found by perturbation theory in our DFT code with r²SCAN.", "The optical frequencies at Γ are without the shift of the longitudinal modes.", "The sums over the modes are given whether or not the crystal survives to each temperature, and leave out anharmonicity and thermal expansion.", "An instability between the calculated wavevectors could be missed, as could a weak one to a uniform strain.", "The Debye temperature is that of a Debye spectrum with the same mean frequency, and can lie far from the usual one, which rests on the sound waves.", "The dispersion's lines are in the reciprocal axes of the conventional cell, and run from Γ up to the wave that doubles the primitive cell. A point with * is interpolated, which is least sure for the lowest branches, and can make a real mode imaginary. At ζ = 0 the longitudinal modes have their shift for that direction.", "Wavevectors q are in the reciprocal axes of the conventional cell.", "The remaining notes are on the crystal's structure and ground state.", "The gap in r²SCAN is typically 20 to 30% too narrow, by our tests."], "structure": {"cell": {"a": 3.456, "c": 18.581}, "sites": [["K", "3a", 0, 0, 0], ["Y", "3b", 0, 0, 0.5], ["O", "6c", 0, 0, 0.2288]], "relaxed_in": "r²SCAN", "starting_structure": "a calculated one from the Materials Project"}, "values": {"has_imaginary_modes": false, "highest_frequency_cm-1": 543, "optical_frequencies_at_gamma_cm-1": [108, 108, 204, 260, 260, 355, 355, 375, 480], "highest_longitudinal_frequency_at_gamma_cm-1": 543, "frequencies_at_zone_boundary_cm-1": {"q = (0, 0, 3/2)": [58, 58, 95, 95, 122, 205, 263, 263, 353, 353, 488, 518], "q = (0, 1/2, 1)": [111, 115, 154, 156, 194, 262, 308, 335, 335, 335, 387, 507], "q = (1/2, 0, 1/2)": [113, 150, 155, 161, 176, 264, 309, 333, 334, 351, 391, 496]}, "dispersion_cm-1": {"(ζ, 0, 0)": {"ζ = 0": [0, 0, 0, 108, 109, 204, 260, 355, 355, 375, 480, 543], "ζ = 3/8*": [108, 120, 148, 167, 185, 247, 298, 316, 340, 375, 388, 512], "ζ = 3/4": [95, 100, 122, 154, 173, 205, 283, 310, 346, 365, 445, 508], "ζ = 9/8*": [75, 87, 103, 117, 122, 196, 269, 328, 346, 350, 480, 511], "ζ = 3/2": [111, 115, 154, 156, 194, 262, 308, 335, 335, 335, 387, 507]}, "(ζ, ζ, 0)": {"ζ = 0": [0, 0, 0, 108, 109, 204, 260, 355, 355, 375, 480, 543], "ζ = 1/6*": [95, 105, 146, 148, 195, 210, 296, 304, 349, 386, 407, 522], "ζ = 1/4": [119, 139, 162, 175, 196, 254, 300, 318, 358, 368, 378, 495], "ζ = 1/3*": [125, 151, 155, 169, 243, 245, 314, 323, 326, 376, 388, 481], "ζ = 1/2": [111, 115, 154, 156, 194, 262, 308, 335, 335, 335, 387, 507]}, "(0, 0, ζ)": {"ζ = 0": [0, 0, 0, 108, 108, 248, 260, 260, 355, 355, 480, 522], "ζ = 3/8*": [20, 20, 41, 107, 107, 243, 261, 261, 354, 354, 481, 521], "ζ = 3/4*": [38, 38, 78, 103, 103, 229, 261, 261, 354, 354, 484, 520], "ζ = 9/8*": [52, 52, 97, 97, 109, 213, 262, 262, 353, 353, 487, 519], "ζ = 3/2": [58, 58, 95, 95, 122, 205, 263, 263, 353, 353, 488, 518]}}, "density_of_states": {"bin_width_cm-1": 40, "percent_of_modes": [0, 2, 12, 15, 12, 4, 6, 12, 15, 9, 2, 1, 7, 1]}, "mean_frequency_cm-1": 264, "mean_frequency_by_element_cm-1": {"K": 145, "Y": 193, "O": 360}, "debye_temperature_of_the_mean_frequency_K": 507, "widest_gap_cm-1": 0, "zero_point_energy_meV_per_atom": 49.2, "vibrational_free_energy_meV_per_atom": {"50 K": 49, "100 K": 47, "200 K": 36, "298 K": 15, "600 K": -87, "1000 K": -281}, "vibrational_entropy_J_per_K_mol_atoms": {"50 K": 1.4, "100 K": 6.0, "200 K": 16.0, "298 K": 24.0, "600 K": 40.0, "1000 K": 52.4}, "isochoric_heat_capacity_J_per_K_mol_atoms": {"50 K": 3.6, "100 K": 10.3, "200 K": 18.3, "298 K": 21.4, "600 K": 24.0, "1000 K": 24.6}, "isochoric_specific_heat_at_298_K_J_per_g_K": 0.535, "mean_on_site_force_constant_N_per_m": {"K": 53, "Y": 236, "O": 129}, "rms_displacement_along_one_axis_at_298_K_Å": {"K": 0.107, "Y": 0.067, "O": 0.08}, "rms_displacement_along_one_axis_at_0_K_Å": {"K": 0.057, "Y": 0.035, "O": 0.057}, "rms_displacement_by_axis_at_298_K_Å": {"K": {"c": 0.095, "perpendicular to c": 0.112}, "Y": {"c": 0.077, "perpendicular to c": 0.061}, "O": {"c": 0.084, "perpendicular to c": 0.078}}}, "ground_state": {"method": "r²SCAN", "program": "our DFT code", "energy_above_hull_meV_per_atom": 0, "magnetic_order": "none"}, "repeats": [{"of": "harmonic phonons", "report": ["VASP repeated the harmonic phonons with r²SCAN, on our DFT code's structure, at all its wavevectors. The Born charges and ε∞ are our DFT code's.", "Stability of the harmonic phonons in r²SCAN: no mode is imaginary at the wavevectors that were calculated, and the interpolation finds none between them, though it can miss a weak instability to a uniform strain.", "At Γ the optical modes are at 108 (×2), 204, 262 (×2), 354 (×2), 376 and 480 cm⁻¹. That is without the field of a longitudinal wave, with which the highest is 544 cm⁻¹. No mode elsewhere is higher.", "On the zone's boundary, where a wave doubles the cell, the lowest mode at each point is 58 cm⁻¹ at q = (0, 0, 3/2), 111 cm⁻¹ at q = (0, 1/2, 1) and 112 cm⁻¹ at q = (1/2, 0, 1/2). The softest has 79% of its kinetic energy on Y and 21% on O, and moves the atoms mostly perpendicular to c. Y moves furthest. Here q is in the reciprocal axes of the conventional cell.", "The spectrum has no gap wider than 6 cm⁻¹.", "The mean frequency is 265 cm⁻¹. By element it is 145 for K, 193 for Y and 360 for O. At 298 K the root-mean-square displacement along one axis, averaged over all directions, is 0.107 Å for K, 0.067 Å for Y and 0.080 Å for O.", "The zero-point energy is 49.2 meV per atom, and the vibrational free energy, with it, is 15 meV per atom at 298 K, −87 at 600 K and −281 at 1000 K. At 298 K the entropy is 24.0 and the heat capacity at constant volume 21.4 J/(K·mol of atoms), which is 86% of 3R. These leave out anharmonicity and thermal expansion.", "For this check both codes moved the atoms by about 0.025 Å, and not the first run's 0.003, so our test by energy that the electrons kept their state is looser. VASP's energy at rest isn't tested, since the codes' energies can't be compared.", "VASP repeated the forces on our DFT code's structure."], "run_times": {"this_calculation": ["Our DFT code, r²SCAN single point, 33 runs: from 9 s (4 atoms, 256 k-points) to 40 s (16 atoms, 64 k-points) on 4 vCPUs (AMD EPYC), summing to 13 min.", "phonopy, phonon spectrum and thermal properties from given force constants (4 atoms): 4 s on 4 vCPUs (AMD EPYC)."]}}], "notes_on_the_results": {"notes": ["The zone's boundary is listed only where a wave doubles the cell. The softest mode there has 79% of its kinetic energy on Y and 21% on O, and moves the atoms mostly perpendicular to c. Y moves furthest.", "The spectrum has no gap wider than 6 cm⁻¹."]}, "run_times": {"this_property": ["Our DFT code, r²SCAN single point, 34 runs: from 9 s (4 atoms, 256 k-points) to 41 s (16 atoms, 64 k-points) on 4 vCPUs (AMD EPYC), summing to 12 min.", "Our DFT code, r²SCAN DFPT permittivity and Born charges with their ground state (4 atoms, 196 k-points, further k-points of its own for the field's response): 11 s on 4 vCPUs (AMD EPYC).", "phonopy, phonon spectrum and thermal properties from given force constants (4 atoms): 3 s on 4 vCPUs (AMD EPYC).", "phonopy, phonon density of states from given force constants (4 atoms): 3 s on 4 vCPUs (AMD EPYC).", "phonopy, phonon dispersion from given force constants (4 atoms): 3 s on 4 vCPUs (AMD EPYC).", "Together these used 51 vCPU-minutes."]}}